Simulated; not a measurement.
{"formula": "ZnAlF5", "space_group": "C2/c", "property": "band gap", "method": {"name": "HSE06, without phonons or spin–orbit coupling, but for the values that name the coupling", "program": "dft"}, "notes": ["Coordinates of k are in the reciprocal axes of the conventional cell."], "values": {"band_gap_eV": 8.02, "gap_type": "indirect", "valence_top_at": "zone-boundary point k = (0.5, 0.5, 0)", "conduction_bottom_at": "Γ", "least_direct_gap_eV": 8.09, "least_direct_gap_at": "Γ", "band_gap_with_spin_orbit_eV": 8.01}, "structure": {"cell": {"a": 8.154, "b": 6.136, "c": 7.081, "beta": 115.64}, "sites": [["Zn", "4e", 0, 0.5063, 0.25], ["Al", "4a", 0, 0, 0], ["F", "4e", 0, 0.9592, 0.25], ["F", "8f", 0.0154, 0.2931, 0.4834], ["F", "8f", 0.2423, 0.0264, 0.1237]], "relaxed_in": "r²SCAN", "starting_structure": "a calculated one from the Alexandria database"}, "ground_state": {"method": "r²SCAN", "program": "dft", "energy_above_hull_meV_per_atom": 43, "band_gap_eV": 6.23, "magnetic_order": "none"}, "notes_on_the_results": {"notes": ["The gap with spin–orbit coupling is HSE06's, less the 0.01 eV that the coupling takes from the gap in r²SCAN on this structure."], "on_the_method": {"known_error": "In our tests on 19 halides to which it gave over 6 eV, HSE06 was 2 eV narrower than the measured gap on average."}}, "run_times": {"this_property": ["HSE06 single point with band energies (14 atoms, 45 k-points, bands at 5 k-points): 12 s on 16 vCPUs (AMD EPYC).", "r²SCAN+SOC single point with band energies (14 atoms, 60 k-points, with a search for the band edges over many further k-points): 10 s on 16 vCPUs (AMD EPYC).", "Together these used 5.9 vCPU-minutes.", "Of these, the runs added for a study of the band edges with spin–orbit coupling (methods run: r²SCAN+SOC) used 2.7 vCPU-minutes.", "A calculation may also rest on runs that weren't added for it."]}}